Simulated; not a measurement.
{"title": "Surface group's replacement, on β-Si₃N₄(10-10) with 4.5 NH₂ and 4.5 NH per nm²: H₂O₂ replaces a surface NH₂ with OOH, releasing NH₃", "sort": "surface group's replacement", "process": "Steps of this sort occur in a surface's treatment before or during atomic layer deposition. These molecules and this surface are one of many combinations that were calculated for comparison, and need not be a working process.", "equation": "NH₂* + H₂O₂ → OOH* + NH₃", "notation": "A star marks what is bound to the surface.", "surface": "β-Si₃N₄(10-10) with 4.5 NH₂ and 4.5 NH per nm²", "molecules": ["H₂O₂, hydrogen peroxide", "NH₃, ammonia"], "series": [{"series": "on several surfaces: H₂O₂ replaces a surface NH₂ with OOH, releasing NH₃", "what_changes": "the surface", "here": "β-Si₃N₄(10-10) with 4.5 NH₂ and 4.5 NH per nm²"}, {"series": "on β-Si₃N₄(10-10) with 4.5 NH₂ and 4.5 NH per nm²: HY replaces a surface NH₂ with Y, releasing NH₃", "what_changes": "the molecule HY", "here": "H₂O₂"}], "method": {"slab": "The slab was cut from the bulk crystal, with six planes of Si. Its lowest layers are held at the bulk's places, and their cut bonds are capped with H. Its top was annealed with the learned potential PET-MAD-S 1.6, and r²SCAN+rVV10 then chose among several forms. The cell has r²SCAN+rVV10's own lattice constants. For this record DFT relaxed all but the 48 held atoms of the slab's 120 (Si₃₆N₅₄H₃₀), in a periodic cell of 11.56 by 11.56 Å at 98° (1.32 nm²) that is 22.5 Å high. Any DFT that went into making the slab beforehand, as for its lattice constants, was done in our DFT code, another plane-wave PAW code.", "dft": "Plane-wave PAW DFT in VASP 6.6.1, with a cutoff of 500 eV, the Γ point alone, Gaussian smearing of 0.01 eV and a dipole correction. Each gas is one molecule in a box, at the same cutoff. The PAW datasets are VASP's H_GW, N_GW_new, O_GW_new and Si, whose projectors are applied in real space on slabs. Structures were converged on r²SCAN+rVV10's own forces, to 0.03 eV/Å unless a doubt says otherwise, by our optimiser, in which a learned potential only chooses the next point. Each energy is then a single point from a fresh start, with its total moment held at a whole number. Where a closed shell on a slab had orbitals that polarise easily, or a narrow gap, a start with opposed moments was tried too, and a triplet if that won, if the gap was narrow or, in r²SCAN+rVV10, if one atom had filled and empty levels close together. A molecule with a small gap was tried at other total moments. Other methods began from r²SCAN+rVV10's moments, and on a slab kept an open shell's total. The lowest state is given, and that search can miss a lower one. The values in HSE06-D3(BJ), rev-vdW-DF2 and RPBE are such single points on r²SCAN+rVV10's structures, and not those methods' own minima or saddles. RPBE has no dispersion term, so can put a state that dispersion binds, as it does a large adsorbed molecule, far too high. Short launches in RPBE start each run, seed its spins, and print the charges of r²SCAN+rVV10's orbitals, which they then hold still. Their energies and forces, of which VASP can warn, aren't used.", "search": "Paths were searched with the potential PET-MAD (PET-MAD-S 1.6, learned from r²SCAN without spin), with D3(BJ) added. From 2 choices of reacting atoms it relaxed 191 poses with the bonds half made, tried to climb from 19 of them to saddles, and drove the bonds from 20 other starts, and found 26 paths, repeats included. The choices were of these sorts: in place of an NH₂ bonded to one Si, with the molecule's hydrogen going straight to the NH₂; in place of an NH₂ bonded to one Si, with the molecule's proton passed on by an NH₂ bonded to one Si. A second learned potential made 134 further searches for saddles and relaxed 200 poses of the adsorbed gas. The path that is given began as the second potential's proposal. 4 of the lowest paths were then tried in DFT. The record gives one that runs downhill from the gas if there is one, and otherwise the lowest, preferring those without side reactions. Each saddle has a negative curvature in DFT, and was followed down on both sides. A lower path, or another reaction altogether, may exist. Any barrier between the gas and the path's start wasn't searched for in DFT.", "clusters": "A value “on a cluster” is the slab's in HSE06-D3(BJ), plus the named method's less HSE06-D3(BJ)'s on H13N5O2Si2, which is cut from each structure around the reacting atoms, with H on its 7 cut bonds. A gas is its own cluster. Those runs are PySCF's, all-electron and scalar-relativistic (X2C), with density fitting and no counterpoise correction. The functionals are in x2c-TZVPPall with added diffuse functions, and the VV10 and rVV10 terms are evaluated on densities that were converged without them. CCSD(T) is on restricted Hartree–Fock orbitals in x2c-TZVPPall, with a frozen core, and without the empty natural orbitals that MP2 and HSE06 hardly fill. MP2 adds those orbitals and the step to x2c-QZVPPall with diffuse functions, without extrapolating. Whatever the cluster leaves out, such as most of a molecule's binding by dispersion, stays the hybrid's. As a test of the cut, the change from r²SCAN+rVV10 to HSE06-D3(BJ) in the barrier differs by 0.03 eV between cluster and slab, or 3% of that value. In six other cases, ωB97M-V's values on a cluster lay a mean 0.07 eV (6%) from its values on the whole slab in our DFT code, mostly binding more, and 0.19 eV (25%) for one adsorption.", "zero_point_terms": "They are harmonic, from the vibrations of 15 atoms at and around the reacting bonds, with all the others held. Each is for r²SCAN+rVV10's own states, and needn't suit a method whose value is between others. DFT's are from central differences of 0.03 Å, which soften the turning of an X–H, so that a free H₂'s or HF's reads up to about 200i cm⁻¹. "}, "known_errors": ["This sort of step hasn't been checked against measurements. Where 17 of our saddles' energies from the gas were set against experiments, mostly for small molecules on silicon and metals, r²SCAN+rVV10 was off by 0.38 eV on average (70% of their mean size), and too low in 16. On the same structures the error was 0.30 eV (55%) in rev-vdW-DF2, 0.28 eV (51%) in RPBE. These checks, and any counts of repeated searches, are from calculations in our DFT code, another code. On our DFT code's structures for 81 cases, VASP's barriers and energies differed from that code's by a mean 0.016 eV in r²SCAN+rVV10 (1.4% of their mean size), by 0.009 eV or less in HSE06-D3(BJ) and RPBE (under 1%), and by 0.031 eV in rev-vdW-DF2 (3%). In the 38 quickest of 64 cases that were repeated whole, r²SCAN+rVV10's values differed by a median 0.013 eV (1%). But three of those searches ended with another path or site, and had values up to fourfold, or 1.5 eV, apart.", "In 97 random steps of this kind, searched with one potential, a second search with twice the tries found a path more than 0.1 eV lower, or one with no barrier, in 16, where barriers averaged 0.9 eV. Three slower ones hadn't ended, and neither search can find a mechanism that wasn't among its routes.", "In our DFT code, a finer k-mesh moved barriers and reaction energies by under 0.01 eV on average (under 1%), and by 0.17 eV at most.", "Energies are electronic ones, extrapolated to no smearing, with no zero-point, thermal or entropy terms and no spin–orbit coupling. They hold for this slab and coverage, and the slab's size wasn't varied for this case."], "reacting_bonds": {"site_and_mechanism": "in place of an NH₂ bonded to one Si, with the molecule's proton passed on by an NH₂ bonded to one Si", "bonds_to_form": ["Si79–O121", "H123–N105", "H117–N103"], "bonds_to_break": ["O121–H123", "N105–H117"], "bonds_free_to_break_or_stay": ["Si79–N103"]}, "outcome": "4 saddles were found on the path.", "values": [{"quantity": "barrier", "definition": "The energy of saddle 4 less that of the adsorbed complex. It's the path's largest rise from a minimum to a later saddle. The path itself starts 0.17 eV above the latter, and no barrier between those two was calculated.", "eV": {"r²SCAN+rVV10": 1.12, "CCSD(T) on a cluster": 1.25, "HSE06-D3(BJ)": 1.27, "rev-vdW-DF2": 1.04, "RPBE": 1.12, "ωB97M-V on a cluster": 1.2}, "agreement": "The slab's 3 methods with dispersion span 0.23 eV, or 21% of r²SCAN+rVV10's value.", "zero_point_term_to_add_eV": {"r²SCAN+rVV10": -0.04}}, {"quantity": "saddle's energy from the gas", "definition": "The energy of saddle 4 less that of the reactants apart. It's negative where the saddle lies below the gas's level.", "eV": {"r²SCAN+rVV10": 0.24, "CCSD(T) on a cluster": 0.47, "HSE06-D3(BJ)": 0.44, "rev-vdW-DF2": 0.2, "RPBE": 0.83, "ωB97M-V on a cluster": 0.41}, "agreement": "The slab's 3 methods with dispersion agree on the sign, and span 0.24 eV, or 100% of r²SCAN+rVV10's value. RPBE, without dispersion, has the same sign as r²SCAN+rVV10.", "zero_point_term_to_add_eV": {"r²SCAN+rVV10": 0.04}}, {"quantity": "reverse barrier", "definition": "The energy of saddle 4 less that of the path's end. It's the largest such rise on the way back from the path's end.", "eV": {"r²SCAN+rVV10": 1.34, "CCSD(T) on a cluster": 1.44, "HSE06-D3(BJ)": 1.39, "rev-vdW-DF2": 1.22, "RPBE": 1.31, "ωB97M-V on a cluster": 1.38}, "agreement": "The slab's 3 methods with dispersion span 0.17 eV, or 13% of r²SCAN+rVV10's value.", "zero_point_term_to_add_eV": {"r²SCAN+rVV10": -0.03}}, {"quantity": "adsorption energy", "definition": "The energy of the adsorbed complex less that of the reactants apart. It's negative where the gas binds, before it reacts. Only places near the reacting sites were searched.", "eV": {"r²SCAN+rVV10": -0.89, "CCSD(T) on a cluster": -0.78, "HSE06-D3(BJ)": -0.83, "rev-vdW-DF2": -0.84, "RPBE": -0.28, "ωB97M-V on a cluster": -0.79}, "agreement": "The slab's 3 methods with dispersion agree on the sign, and span 0.06 eV, or 7% of r²SCAN+rVV10's value. RPBE, without dispersion, has the same sign as r²SCAN+rVV10.", "zero_point_term_to_add_eV": {"r²SCAN+rVV10": 0.07}}, {"quantity": "reaction energy", "definition": "The energy of the products apart less that of the reactants apart. It's negative where the step releases energy. The surface after was relaxed from this path's end, and may not be in its lowest form.", "eV": {"r²SCAN+rVV10": -0.56, "CCSD(T) on a cluster": -0.45, "HSE06-D3(BJ)": -0.43, "rev-vdW-DF2": -0.53, "RPBE": -0.37, "ωB97M-V on a cluster": -0.45}, "agreement": "The slab's 3 methods with dispersion agree on the sign, and span 0.13 eV, or 23% of r²SCAN+rVV10's value. RPBE, without dispersion, has the same sign as r²SCAN+rVV10.", "zero_point_term_to_add_eV": {"r²SCAN+rVV10": -0.03}}, {"quantity": "reaction energy to the lowest product found", "definition": "The same equation's energy, to the lowest product of a separate search over sites and conformers, which a learned potential proposed and DFT relaxed. No path to that product was calculated. This case's series take this value. Its route or site, before it relaxed: in place of an NH₂ bonded to one Si, with the molecule's hydrogen going straight to the NH₂. In it Si79 is bonded to O121, N69, N67 and N65; O121 is bonded to O122 and Si79.", "eV": {"r²SCAN+rVV10": -0.88, "HSE06-D3(BJ)": -0.74, "rev-vdW-DF2": -0.83, "RPBE": -0.71}, "agreement": "The slab's 3 methods with dispersion agree on the sign, and span 0.14 eV, or 16% of r²SCAN+rVV10's value. RPBE, without dispersion, has the same sign as r²SCAN+rVV10."}, {"quantity": "reaction energy before anything leaves", "definition": "The energy of the path's end less that of the reactants apart.", "eV": {"r²SCAN+rVV10": -1.11, "CCSD(T) on a cluster": -0.97, "HSE06-D3(BJ)": -0.95, "rev-vdW-DF2": -1.02, "RPBE": -0.47, "ωB97M-V on a cluster": -0.97}, "agreement": "The slab's 3 methods with dispersion agree on the sign, and span 0.16 eV, or 14% of r²SCAN+rVV10's value. RPBE, without dispersion, has the same sign as r²SCAN+rVV10.", "zero_point_term_to_add_eV": {"r²SCAN+rVV10": 0.07}}, {"quantity": "desorption energy of what leaves", "definition": "The energy of the products apart less that of the path's end. It includes the surface's relaxation afterwards, and no barrier to it was searched for.", "eV": {"r²SCAN+rVV10": 0.54, "CCSD(T) on a cluster": 0.52, "HSE06-D3(BJ)": 0.52, "rev-vdW-DF2": 0.5, "RPBE": 0.1, "ωB97M-V on a cluster": 0.52}, "agreement": "The slab's 3 methods with dispersion agree on the sign, and span 0.04 eV, or 7% of r²SCAN+rVV10's value. RPBE, without dispersion, has the same sign as r²SCAN+rVV10.", "zero_point_term_to_add_eV": {"r²SCAN+rVV10": -0.09}}], "rate_constants": {"about": "log₁₀ of rates in s⁻¹ over one saddle at one site, by harmonic transition-state theory. Each takes its method's energies, and r²SCAN+rVV10's quantum vibrations of the atoms that the zero-point terms cover, with those under 50 cm⁻¹ raised to that. The spread is that of the methods with dispersion. It isn't the whole error, since tunnelling, other paths, anharmonic motion and the other atoms' entropy are left out. None is given where a barrier is too low for the theory, or from a molecule that the method binds by under 3kT. They haven't been checked against measurements, and aren't rates of growth or etching.", "tables": [{"of": "From the gas over saddle 4. It's for a free site and an ideal gas at 1 Torr, and holds while adsorbed molecules mostly desorb again. None is given where they would mostly fill the site.", "rates": [{"celsius": 100, "log10_per_second": {"r²SCAN+rVV10": -2.2, "CCSD(T) on a cluster": -5.4, "HSE06-D3(BJ)": -4.9, "rev-vdW-DF2": -1.8, "RPBE": -10.3, "ωB97M-V on a cluster": -4.6}, "spread_in_decades": 3.6}, {"celsius": 200, "log10_per_second": {"r²SCAN+rVV10": -1.4, "CCSD(T) on a cluster": -3.9, "HSE06-D3(BJ)": -3.5, "rev-vdW-DF2": -1.0, "RPBE": -7.8, "ωB97M-V on a cluster": -3.3}, "spread_in_decades": 2.9}, {"celsius": 300, "log10_per_second": {"r²SCAN+rVV10": -0.8, "CCSD(T) on a cluster": -2.9, "HSE06-D3(BJ)": -2.6, "rev-vdW-DF2": -0.5, "RPBE": -6.1, "ωB97M-V on a cluster": -2.4}, "spread_in_decades": 2.4}, {"celsius": 400, "log10_per_second": {"r²SCAN+rVV10": -0.4, "CCSD(T) on a cluster": -2.1, "HSE06-D3(BJ)": -1.9, "rev-vdW-DF2": -0.1, "RPBE": -4.8, "ωB97M-V on a cluster": -1.7}, "spread_in_decades": 2.0}]}, {"of": "From the adsorbed complex over saddle 4. The molecule can desorb instead, so this doesn't rank gases by how readily they react.", "rates": [{"celsius": 100, "log10_per_second": {"r²SCAN+rVV10": -2.0, "CCSD(T) on a cluster": -3.7, "HSE06-D3(BJ)": -3.9, "rev-vdW-DF2": -0.9, "RPBE": -1.9, "ωB97M-V on a cluster": -3.0}, "spread_in_decades": 3.0}, {"celsius": 200, "log10_per_second": {"r²SCAN+rVV10": 1.3, "CCSD(T) on a cluster": -0.1, "HSE06-D3(BJ)": -0.3, "rev-vdW-DF2": 2.1, "RPBE": 1.3, "ωB97M-V on a cluster": 0.4}, "spread_in_decades": 2.4}, {"celsius": 300, "log10_per_second": {"r²SCAN+rVV10": 3.4, "CCSD(T) on a cluster": 2.2, "HSE06-D3(BJ)": 2.1, "rev-vdW-DF2": 4.0, "RPBE": 3.4, "ωB97M-V on a cluster": 2.7}, "spread_in_decades": 1.9}, {"celsius": 400, "log10_per_second": {"r²SCAN+rVV10": 4.8, "CCSD(T) on a cluster": 3.9, "HSE06-D3(BJ)": 3.8, "rev-vdW-DF2": 5.4, "RPBE": 4.9, "ωB97M-V on a cluster": 4.3}, "spread_in_decades": 1.6}]}, {"of": "Backwards from the path's end over saddle 4. The molecule can desorb instead, so this doesn't rank gases by how readily they react.", "rates": [{"celsius": 100, "log10_per_second": {"r²SCAN+rVV10": -5.4, "CCSD(T) on a cluster": -6.7, "HSE06-D3(BJ)": -6.0, "rev-vdW-DF2": -3.8, "RPBE": null, "ωB97M-V on a cluster": -5.9}, "spread_in_decades": 2.9}, {"celsius": 200, "log10_per_second": {"r²SCAN+rVV10": -1.6, "CCSD(T) on a cluster": -2.6, "HSE06-D3(BJ)": -2.1, "rev-vdW-DF2": -0.4, "RPBE": null, "ωB97M-V on a cluster": -2.0}, "spread_in_decades": 2.2}, {"celsius": 300, "log10_per_second": {"r²SCAN+rVV10": 0.8, "CCSD(T) on a cluster": 0.0, "HSE06-D3(BJ)": 0.5, "rev-vdW-DF2": 1.9, "RPBE": null, "ωB97M-V on a cluster": 0.5}, "spread_in_decades": 1.9}, {"celsius": 400, "log10_per_second": {"r²SCAN+rVV10": 2.6, "CCSD(T) on a cluster": 1.9, "HSE06-D3(BJ)": 2.3, "rev-vdW-DF2": 3.5, "RPBE": null, "ωB97M-V on a cluster": 2.3}, "spread_in_decades": 1.6}]}]}, "notes": ["HSE06-D3(BJ)'s exact exchange is on VASP's coarser grid (PRECFOCK = Fast). "], "states": {"about": "All of these are r²SCAN+rVV10's, unless a key names another method. An atom's number is its place in the cell, and a bonded neighbour is any atom within about 1.3 times the sum of the covalent radii, which at a saddle can be a mere contact. Energies count from the surface before the step, with any arriving gas far away. An imaginary wavenumber is from DFT's curvature along a direction that the optimiser's model gave, so its size is roughly a lower limit. Stiff vibrations are the harmonic ones above 1300 cm⁻¹, of the atoms around the reacting bonds alone. A slab's gap and edges are those of the whole thin slab at its k-points, surface states and underside included, so they aren't the material's own. Where a molecule has no bound empty level, its LUMO is a state of its box. The dipole is the whole cell's, and is positive where its positive end is on top. Bader's charges are from VASP's smooth valence density, in basins that critic2 found, and in tests lay up to 0.23 e from those of our DFT code (about 6% of Si's, and 10% of H's). ", "in_order": [{"state": "the surface before the step", "is": "a minimum", "lengths_Å": {"H117–N103": 2.88, "N105–H117": 1.01, "Si79–N103": 1.73}, "stiff_vibrations_per_cm": [1583, 1597, 3422, 3430, 3530, 3532], "bonded_neighbours_Å": {"Si79": "N103 1.73, N67 1.73, N65 1.73, N69 1.74", "N103": "H115 1.01, H113 1.02, Si79 1.73", "N105": "H117 1.01, H112 1.02, Si81 1.73", "H117": "N105 1.01"}, "bader_charges_e": {"Si79": 3.1, "N103": -1.67, "N105": -1.66, "H117": 0.42}, "gap_eV": {"r²SCAN+rVV10": 4.12, "HSE06-D3(BJ)": 4.67}, "band_edges_from_the_vacuum_eV": {"r²SCAN+rVV10": {"highest_filled": -4.84, "lowest_empty": -0.72}, "HSE06-D3(BJ)": {"highest_filled": -5.51, "lowest_empty": -0.84}}, "dipole_e_Å": 0.64}, {"state": "the arriving gas", "is": "a molecule of H₂O₂", "lengths_Å": {"O121–H123": 0.97}, "stiff_vibrations_per_cm": [1327, 1430, 3727, 3729], "bonded_neighbours_Å": {"O121": "H123 0.97, O122 1.45", "H123": "O121 0.97"}, "bader_charges_e": {"O121": -0.61, "H123": 0.61}, "homo_lumo_gap_eV": {"r²SCAN+rVV10": 5.93, "HSE06-D3(BJ)": 7.35}}, {"state": "the adsorbed complex", "is": "a minimum off the path, the lowest that was found with the gas whole, which may lie at another site", "energy_eV": -0.89, "lengths_Å": {"O121–H123": 0.99, "H124–N77": 1.76, "H123–N103": 1.87}, "bonded_neighbours_Å": {"N77": "H101 1.03, Si59 1.74, Si53 1.74", "N103": "H115 1.01, H113 1.02, Si79 1.74", "O121": "H123 0.99, O122 1.46", "H123": "O121 0.99", "H124": "O122 1.00"}, "bader_charges_e": {"N77": -1.98, "N103": -1.66, "O121": -0.7, "H123": 0.65, "H124": 0.64, "sum over the atoms from the gas": -0.11}, "gap_eV": {"r²SCAN+rVV10": 4.38, "HSE06-D3(BJ)": 4.99}, "dipole_e_Å": 0.29}, {"state": "the path's start", "is": "a minimum", "energy_eV": -0.72, "lengths_Å": {"Si79–O121": 4.81, "H123–N105": 1.66, "H117–N103": 2.02, "O121–H123": 1.03, "N105–H117": 1.02, "Si79–N103": 1.74}}, {"state": "saddle 1", "is": "a saddle", "energy_eV": -0.12, "lengths_Å": {"Si79–O121": 3.61, "H123–N105": 1.04, "H117–N103": 1.94, "O121–H123": 2.05, "N105–H117": 1.03, "Si79–N103": 1.73}, "angles_deg": {"H123–O121–Si79": 73, "N103–Si79–O121": 54, "O121–H123–N105": 143, "H117–N105–H123": 105, "N105–H117–N103": 128, "Si79–N103–H117": 106}, "bonded_neighbours_Å": {"Si79": "N69 1.72, N103 1.73, N67 1.73, N65 1.73", "N103": "H113 1.01, H115 1.03, Si79 1.73", "N105": "H117 1.03, H112 1.04, H123 1.04, Si81 1.83", "H117": "N105 1.03", "O121": "O122 1.49", "H123": "N105 1.04"}, "bader_charges_e": {"Si79": 3.1, "N103": -1.7, "N105": -1.62, "H117": 0.53, "O121": -0.65, "H123": 0.56}, "gap_eV": {"r²SCAN+rVV10": 3.2, "HSE06-D3(BJ)": 3.98}, "dipole_e_Å": 0.68}, {"state": "intermediate 1", "is": "a minimum", "energy_eV": -0.14, "lengths_Å": {"Si79–O121": 3.53, "H123–N105": 1.05, "H117–N103": 1.87, "O121–H123": 2.36, "N105–H117": 1.04, "Si79–N103": 1.73}}, {"state": "saddle 2", "is": "a saddle", "energy_eV": 0.0, "lengths_Å": {"Si79–O121": 2.61, "H123–N105": 1.04, "H117–N103": 1.93, "O121–H123": 2.88, "N105–H117": 1.04, "Si79–N103": 1.74}, "angles_deg": {"H123–O121–Si79": 75, "N103–Si79–O121": 72, "O121–H123–N105": 125, "H117–N105–H123": 102, "N105–H117–N103": 135, "Si79–N103–H117": 103}, "bonded_neighbours_Å": {"Si79": "N67 1.73, N69 1.74, N103 1.74, N65 1.77", "N103": "H113 1.01, H115 1.02, Si79 1.74", "N105": "H117 1.04, H123 1.04, H112 1.04, Si81 1.84", "H117": "N105 1.04", "O121": "O122 1.49", "H123": "N105 1.04"}, "bader_charges_e": {"Si79": 3.1, "N103": -1.65, "N105": -1.61, "H117": 0.52, "O121": -0.65, "H123": 0.54}, "gap_eV": {"r²SCAN+rVV10": 3.15, "HSE06-D3(BJ)": 3.94}, "dipole_e_Å": 0.79}, {"state": "intermediate 2", "is": "a minimum", "energy_eV": -0.26, "lengths_Å": {"Si79–O121": 1.86, "H123–N105": 1.02, "H117–N103": 1.92, "O121–H123": 3.1, "N105–H117": 1.04, "Si79–N103": 1.77}}, {"state": "saddle 3", "is": "a saddle", "energy_eV": -0.07, "lengths_Å": {"Si79–O121": 1.85, "H123–N105": 1.02, "H117–N103": 1.26, "O121–H123": 3.28, "N105–H117": 1.34, "Si79–N103": 1.85}, "angles_deg": {"H123–O121–Si79": 78, "N103–Si79–O121": 85, "O121–H123–N105": 100, "H117–N105–H123": 102, "N105–H117–N103": 162, "Si79–N103–H117": 101}, "imaginary_wavenumber_per_cm": 762, "bonded_neighbours_Å": {"Si79": "N69 1.75, N67 1.76, N103 1.85, N65 1.88, O121 1.85", "N103": "H113 1.01, H115 1.01, H117 1.26, Si79 1.85", "N105": "H123 1.02, H112 1.02, H117 1.34, Si81 1.79", "H117": "N103 1.26, N105 1.34", "O121": "O122 1.51, Si79 1.85", "H123": "N105 1.02"}, "bader_charges_e": {"Si79": 3.11, "N103": -1.54, "N105": -1.61, "H117": 0.51, "O121": -0.76, "H123": 0.46}, "gap_eV": {"r²SCAN+rVV10": 3.59, "HSE06-D3(BJ)": 4.14}, "dipole_e_Å": 1.01}, {"state": "intermediate 3", "is": "a minimum", "energy_eV": -0.12, "lengths_Å": {"Si79–O121": 1.83, "H123–N105": 1.02, "H117–N103": 1.08, "O121–H123": 3.24, "N105–H117": 1.66, "Si79–N103": 1.92}}, {"state": "saddle 4", "is": "a saddle", "energy_eV": 0.24, "lengths_Å": {"Si79–O121": 1.74, "H123–N105": 1.01, "H117–N103": 1.03, "O121–H123": 2.96, "N105–H117": 1.98, "Si79–N103": 2.56}, "angles_deg": {"H123–O121–Si79": 84, "N103–Si79–O121": 75, "O121–H123–N105": 111, "H117–N105–H123": 91, "N105–H117–N103": 147, "Si79–N103–H117": 91}, "bonded_neighbours_Å": {"Si79": "N69 1.73, N67 1.74, N65 1.78, O121 1.74", "N103": "H113 1.01, H115 1.01, H117 1.03", "N105": "H123 1.01, H112 1.02, Si81 1.72", "H117": "N103 1.03", "O121": "O122 1.48, Si79 1.74", "H123": "N105 1.01"}, "bader_charges_e": {"Si79": 3.06, "N103": -1.31, "N105": -1.7, "H117": 0.48, "O121": -0.8, "H123": 0.47}, "gap_eV": {"r²SCAN+rVV10": 3.92, "HSE06-D3(BJ)": 4.53}, "dipole_e_Å": 0.71}, {"state": "the path's end", "is": "a minimum", "energy_eV": -1.11, "lengths_Å": {"Si79–O121": 1.69, "H123–N105": 1.01, "H117–N103": 1.02, "O121–H123": 2.17, "N105–H117": 5.6, "Si79–N103": 4.26}, "bonded_neighbours_Å": {"Si79": "O121 1.69, N65 1.71, N69 1.71, N67 1.72", "N103": "H115 1.01, H117 1.02, H113 1.02", "N105": "H123 1.01, H112 1.01, Si81 1.71", "H117": "N103 1.02", "O121": "O122 1.47, Si79 1.69", "H123": "N105 1.01"}, "bader_charges_e": {"Si79": 3.12, "N103": -1.31, "N105": -1.67, "H117": 0.46, "O121": -0.88, "H123": 0.47}, "gap_eV": {"r²SCAN+rVV10": 4.14, "HSE06-D3(BJ)": 4.75}, "dipole_e_Å": 0.53}, {"state": "the surface after the step", "is": "a minimum", "lengths_Å": {"Si79–O121": 1.69, "H123–N105": 1.01, "O121–H123": 1.98}, "stiff_vibrations_per_cm": [1418, 1535, 3435, 3503, 3603], "bonded_neighbours_Å": {"Si79": "O121 1.69, N69 1.70, N67 1.71, N65 1.72", "N105": "H112 1.01, H123 1.01, Si81 1.70", "O121": "O122 1.46, Si79 1.69", "H123": "N105 1.01"}, "bader_charges_e": {"Si79": 3.11, "N105": -1.7, "O121": -0.85, "H123": 0.48}, "gap_eV": {"r²SCAN+rVV10": 3.79, "HSE06-D3(BJ)": 4.92}, "band_edges_from_the_vacuum_eV": {"r²SCAN+rVV10": {"highest_filled": -5.28, "lowest_empty": -1.49}, "HSE06-D3(BJ)": {"highest_filled": -5.94, "lowest_empty": -1.03}}, "dipole_e_Å": 0.29}, {"state": "the leaving gas", "is": "a molecule of NH₃", "lengths_Å": {"H117–N103": 1.01}, "stiff_vibrations_per_cm": [1662, 1666, 3448, 3569, 3573], "bonded_neighbours_Å": {"N103": "H113 1.01, H117 1.01, H115 1.01", "H117": "N103 1.01"}, "bader_charges_e": {"N103": -1.23, "H117": 0.41}, "homo_lumo_gap_eV": {"r²SCAN+rVV10": 6.21, "HSE06-D3(BJ)": 6.76}}]}, "structures": {"about": "Positions in Å of the reacting groups and the atoms that hold them, with the vacuum along +z. The slab is periodic in its plane, so two bonded atoms may be printed a cell apart. The minima and saddles are r²SCAN+rVV10's.", "the path's start": "N65 0.24 8.01 12.14; N67 2.95 8.85 12.37; N69 0.78 10.76 12.37; Si79 1.31 9.18 12.81; Si81 -0.85 11.13 12.84; N103 1.09 8.96 14.52; N105 -0.80 11.15 14.58; H112 -1.72 11.31 14.98; H113 0.66 8.10 14.82; H115 1.81 9.26 15.17; H117 -0.33 10.33 14.95; O121 0.61 13.40 15.01; O122 -0.44 14.26 15.53; H123 0.08 12.52 14.89; H124 -0.16 14.35 16.45", "saddle 1": "N65 0.26 8.01 12.18; N67 2.94 8.85 12.34; N69 0.74 10.75 12.26; Si79 1.32 9.22 12.82; Si81 -0.85 11.13 12.70; N103 1.15 9.31 14.54; N105 -0.86 11.11 14.53; H112 -1.80 11.43 14.85; H113 1.53 8.54 15.07; H115 1.52 10.21 14.89; H117 -0.55 10.19 14.86; O121 1.87 12.16 14.83; O122 0.93 13.31 14.97; H123 -0.14 11.78 14.85; H124 1.33 13.77 15.71", "saddle 2": "N65 0.27 8.03 12.13; N67 2.94 8.85 12.37; N69 0.74 10.75 12.30; Si79 1.33 9.23 12.89; Si81 -0.86 11.12 12.69; N103 0.88 8.93 14.54; N105 -0.84 11.08 14.53; H112 -1.73 11.48 14.88; H113 0.61 7.98 14.75; H115 1.56 9.31 15.20; H117 -0.61 10.11 14.82; O121 2.73 10.84 14.40; O122 1.84 11.82 15.08; H123 -0.01 11.61 14.86; H124 2.39 12.07 15.83", "saddle 3": "N65 0.31 8.07 12.16; N67 2.95 8.81 12.31; N69 0.72 10.77 12.35; Si79 1.43 9.31 13.03; Si81 -0.88 11.12 12.76; N103 0.58 8.83 14.60; N105 -0.91 10.90 14.54; H112 -1.85 11.07 14.90; H113 0.15 7.92 14.56; H115 1.18 8.92 15.42; H117 -0.27 9.74 14.70; O121 2.60 10.23 14.13; O122 1.92 11.17 15.10; H123 -0.27 11.56 14.99; H124 2.69 11.39 15.64", "saddle 4": "N65 0.28 8.05 12.19; N67 2.93 8.77 12.23; N69 0.72 10.74 12.34; Si79 1.39 9.24 12.91; Si81 -0.89 11.07 12.83; N103 0.26 8.19 14.94; N105 -0.96 10.79 14.52; H112 -1.84 11.08 14.93; H113 -0.15 7.28 14.76; H115 0.68 8.22 15.86; H117 -0.47 8.91 14.92; O121 2.34 9.78 14.27; O122 1.68 10.45 15.42; H123 -0.17 11.13 15.06; H124 2.37 11.10 15.59", "the path's end": "N65 0.25 8.01 12.10; N67 2.95 8.85 12.35; N69 0.77 10.73 12.34; Si79 1.31 9.16 12.76; Si81 -0.84 11.12 12.89; N103 0.78 5.83 15.37; N105 -0.73 11.14 14.59; H112 -1.60 11.11 15.09; H113 1.74 5.77 15.04; H115 0.74 5.45 16.30; H117 0.20 5.26 14.76; O121 1.31 8.91 14.43; O122 0.04 8.40 14.95; H123 -0.07 10.49 15.00; H124 0.30 7.44 15.14"}, "run_times": ["search for the step's paths with the learned potential PET-MAD and D3(BJ) (124 atoms): 7,439 s on 16 vCPUs (AMD EPYC).", "first guesses at the step's saddles with the learned potential PET-MAD and D3(BJ) (124 atoms): 447 s on 16 vCPUs (AMD EPYC).", "searches for saddles and their ends with a learned potential, and not DFT, 3 runs (124 atoms): 14 to 328 s each on one shared H100.", "relaxations with a learned potential, and not DFT, 2 runs (120 to 124 atoms): 30 to 37 s each on one shared H100.", "checks of the proposed structures with the learned potential PET-MAD and D3(BJ), 2 runs (124 atoms): 49 to 266 s each on 8 vCPUs (AMD EPYC, Intel Xeon).", "search for the lowest product with the learned potential PET-MAD and D3(BJ) (124 atoms): 648 s on 16 vCPUs (AMD EPYC).", "single points of a molecule or a capped cluster in HSE06-D3(BJ), ωB97M-V, r²SCAN+rVV10, in a triple-zeta basis, in PySCF, 10 runs (4 to 22 atoms): 15 to 195 s each on 8 vCPUs (AMD EPYC).", "CCSD(T) of a molecule or a capped cluster in a triple-zeta basis, with MP2 in a quadruple-zeta one, in PySCF, 8 runs (18 to 22 atoms): 208 to 1,152 s each on 16 vCPUs (AMD EPYC, Intel Xeon).", "CCSD(T) of a molecule or a capped cluster in a triple-zeta basis, with MP2 in a quadruple-zeta one, in PySCF, 2 runs (4 atoms): 7 to 10 s each on 8 vCPUs (AMD EPYC)."]}